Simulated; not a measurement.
{"series": "The ions of Cr(acac)ₙ, in the gas", "what_changes": "the number of acac ligands, n", "about": "These values are gathered from the members' own records, and the series may have further members that aren't given here. A pair of members is compared in the methods that have both. The methods disagree on it if two put it in opposite orders, each by more than any stated margin, and it's otherwise too close to tell if one is within that margin. Signs are counted likewise. A percentage is null where the mean size is within the margin. Agreement between methods doesn't show that they're right.", "quantities": [{"quantity": "the vertical ionisation energy, in eV", "methods_and_checks": ["Single points in PySCF, in a triple-zeta basis with diffuse functions (quadruple zeta for CCSD(T)), on ωB97X-D3(BJ) structures, with a shared spin–orbit shift and, unless the value is vertical, zero-point energy. A member may never have been made. The check that follows covers only the members that are marked as within it. On 24 measured vertical ionisation energies of transition metals' compounds (d⁰ and d¹⁰ halides and oxides, metallocenes and two carbonyls), ωB97M-V is off by a mean of 0.22 eV (2.3%), which passes the limit of 5% that was set beforehand, as do its trends."], "members": [{"member": "Cr(acac)", "ωB97M-V": 6.1, "PBE0-D3(BJ)": 6.09, "r²SCAN-D4": 6.05, "B2GP-PLYP-D3(BJ)": 6.13, "CCSD(T)": 6.07}, {"member": "Cr(acac)2", "ωB97M-V": 7.49, "PBE0-D3(BJ)": 7.2, "r²SCAN-D4": 6.84, "B2GP-PLYP-D3(BJ)": 7.47}, {"member": "Cr(acac)3", "note": "In ωB97M-V, Cr(acac)3⁺ at the neutral's structure is a mixture of spins (⟨S²⟩ is 2.88, against 2.00 for a pure triplet), and no energy is corrected for that. ", "ωB97M-V": 7.92, "PBE0-D3(BJ)": 7.49, "r²SCAN-D4": 7.01, "B2GP-PLYP-D3(BJ)": 8.07}], "agreement": {"margin": 0.05, "all methods": {"on_each_member's_sign": {"agree": 3, "disagree": 0}, "on_each_pair's_order": {"agree": 3, "disagree": 0}}, "PBE0-D3(BJ) against ωB97M-V": {"on_each_member's_sign": {"agree": 3, "disagree": 0}, "on_each_pair's_order": {"agree": 3, "disagree": 0}, "mean_difference": -0.243, "mean_absolute_difference_as_percent_of_the_mean_size": 3.4, "mean_absolute_difference_in_changes_between_members_as_percent_of_their_mean_size": 23.1}, "r²SCAN-D4 against ωB97M-V": {"on_each_member's_sign": {"agree": 3, "disagree": 0}, "on_each_pair's_order": {"agree": 3, "disagree": 0}, "mean_difference": -0.537, "mean_absolute_difference_as_percent_of_the_mean_size": 7.5, "mean_absolute_difference_in_changes_between_members_as_percent_of_their_mean_size": 47.3}, "B2GP-PLYP-D3(BJ) against ωB97M-V": {"on_each_member's_sign": {"agree": 3, "disagree": 0}, "on_each_pair's_order": {"agree": 3, "disagree": 0}, "mean_difference": 0.0533, "mean_absolute_difference_as_percent_of_the_mean_size": 0.9, "mean_absolute_difference_in_changes_between_members_as_percent_of_their_mean_size": 9.3}}}, {"quantity": "the adiabatic ionisation energy, in eV", "methods_and_checks": ["Single points in PySCF, in a triple-zeta basis with diffuse functions (quadruple zeta for CCSD(T)), on ωB97X-D3(BJ) structures, with a shared spin–orbit shift and, unless the value is vertical, zero-point energy. A member may never have been made. Each ion has the lowest form that any start reached. Other isomers weren't searched for, and may lie lower. The check that follows covers only the members that are marked as within it. On 23 measured adiabatic ionisation energies of transition metals' compounds (small oxides, carbonyls, Cp compounds and three monofluorides), ωB97M-V is off by a mean of 0.22 eV (2.9%), which passes the limit of 5% that was set beforehand, as do its trends."], "members": [{"member": "Cr(acac)", "ωB97M-V": 5.56, "PBE0-D3(BJ)": 5.54, "r²SCAN-D4": 5.5, "B2GP-PLYP-D3(BJ)": 5.59, "CCSD(T)": 5.46}, {"member": "Cr(acac)2", "ωB97M-V": 6.59, "PBE0-D3(BJ)": 6.43, "r²SCAN-D4": 6.16, "B2GP-PLYP-D3(BJ)": 6.58}, {"member": "Cr(acac)3", "note": "In r²SCAN-D4 the adiabatic ionisation energy is above the vertical one, by up to 0.12 eV in electronic energy, which a method's own lowest structures and states couldn't give. These are single points on ωB97X-D3(BJ)'s, so at least one of the two values is poor there. Its own record has more doubts.", "ωB97M-V": 7.51, "PBE0-D3(BJ)": 7.4, "r²SCAN-D4": 7.1, "B2GP-PLYP-D3(BJ)": 7.58}], "agreement": {"margin": 0.05, "all methods": {"on_each_member's_sign": {"agree": 3, "disagree": 0}, "on_each_pair's_order": {"agree": 3, "disagree": 0}}, "PBE0-D3(BJ) against ωB97M-V": {"on_each_member's_sign": {"agree": 3, "disagree": 0}, "on_each_pair's_order": {"agree": 3, "disagree": 0}, "mean_difference": -0.0967, "mean_absolute_difference_as_percent_of_the_mean_size": 1.5, "mean_absolute_difference_in_changes_between_members_as_percent_of_their_mean_size": 7.2}, "r²SCAN-D4 against ωB97M-V": {"on_each_member's_sign": {"agree": 3, "disagree": 0}, "on_each_pair's_order": {"agree": 3, "disagree": 0}, "mean_difference": -0.3, "mean_absolute_difference_as_percent_of_the_mean_size": 4.6, "mean_absolute_difference_in_changes_between_members_as_percent_of_their_mean_size": 19.0}, "B2GP-PLYP-D3(BJ) against ωB97M-V": {"on_each_member's_sign": {"agree": 3, "disagree": 0}, "on_each_pair's_order": {"agree": 3, "disagree": 0}, "mean_difference": 0.03, "mean_absolute_difference_as_percent_of_the_mean_size": 0.6, "mean_absolute_difference_in_changes_between_members_as_percent_of_their_mean_size": 4.1}}}, {"quantity": "the adiabatic electron affinity, in eV", "methods_and_checks": ["Single points in PySCF, in a triple-zeta basis with diffuse functions (quadruple zeta for CCSD(T)), on ωB97X-D3(BJ) structures, with a shared spin–orbit shift and, unless the value is vertical, zero-point energy. A member may never have been made. Each ion has the lowest form that any start reached. Other isomers weren't searched for, and may lie lower. The check that follows covers only the members that are marked as within it. On 36 measured adiabatic electron affinities of transition metals' compounds (mostly oxides and carbonyls, with only two halides), ωB97M-V is off by a mean of 0.20 eV (9.8%), which passes the limit of 12% that was set beforehand, as do its trends."], "members": [{"member": "Cr(acac)", "ωB97M-V": 0.44, "PBE0-D3(BJ)": 0.58, "r²SCAN-D4": 0.75, "B2GP-PLYP-D3(BJ)": 0.45, "CCSD(T)": 0.56}, {"member": "Cr(acac)2", "note": "In ωB97M-V, Cr(acac)2⁻ is a mixture of spins (⟨S²⟩ is 4.66, against 3.75 for a pure quartet), and no energy is corrected for that.", "ωB97M-V": 0.09, "PBE0-D3(BJ)": 0.25, "r²SCAN-D4": 0.48, "B2GP-PLYP-D3(BJ)": 0.01}, {"member": "Cr(acac)3", "note": "The methods disagree on the spin of Cr(acac)3⁻: the triplet is lower in PBE0-D3(BJ) and r²SCAN-D4, by up to 0.63 eV. The relaxed Cr(acac)3⁻ is taken as the quintet in every method. In PBE0-D3(BJ) and r²SCAN-D4 the vertical affinity is above the adiabatic one, by up to 0.79 eV in electronic energy, which a method's own lowest structures and states couldn't give. These are single points on ωB97X-D3(BJ)'s, so at least one of the two values is poor there. Its own record has more doubts.", "ωB97M-V": 0.41, "PBE0-D3(BJ)": 0.29, "r²SCAN-D4": -0.01, "B2GP-PLYP-D3(BJ)": 0.39}], "agreement": {"margin": 0.05, "all methods": {"on_each_member's_sign": {"agree": 1, "disagree": 0, "too_close_to_tell": 2}, "on_each_pair's_order": {"agree": 1, "disagree": 1, "too_close_to_tell": 1}}, "PBE0-D3(BJ) against ωB97M-V": {"on_each_member's_sign": {"agree": 3, "disagree": 0}, "on_each_pair's_order": {"agree": 1, "disagree": 0, "too_close_to_tell": 2}, "mean_difference": 0.06, "mean_absolute_difference_as_percent_of_the_mean_size": 44.7, "mean_absolute_difference_in_changes_between_members_as_percent_of_their_mean_size": 80.0}, "r²SCAN-D4 against ωB97M-V": {"on_each_member's_sign": {"agree": 2, "disagree": 0, "too_close_to_tell": 1}, "on_each_pair's_order": {"agree": 1, "disagree": 1, "too_close_to_tell": 1}, "mean_difference": 0.0933, "mean_absolute_difference_as_percent_of_the_mean_size": 119.1, "mean_absolute_difference_in_changes_between_members_as_percent_of_their_mean_size": 231.4}, "B2GP-PLYP-D3(BJ) against ωB97M-V": {"on_each_member's_sign": {"agree": 2, "disagree": 0, "too_close_to_tell": 1}, "on_each_pair's_order": {"agree": 2, "disagree": 0, "too_close_to_tell": 1}, "mean_difference": -0.03, "mean_absolute_difference_as_percent_of_the_mean_size": 11.7, "mean_absolute_difference_in_changes_between_members_as_percent_of_their_mean_size": 25.7}}}, {"quantity": "the peak of the total cross section for ionisation by electrons, in Å²", "methods_and_checks": ["The binary-encounter-Bethe (BEB) model, on PySCF's Hartree–Fock orbitals with its threshold moved to DFT's ionisation energy, or on G₀W₀'s levels from ωB97X-D3(BJ). Both have core potentials beyond Ne. On 1 measured peak cross section of a transition metal's compound, BEB on Hartree–Fock's levels is off by 0.30 Å² (2.0%), but that is too few to judge."], "members": [{"member": "Cr(acac)", "note": "Hartree–Fock settled in another electronic state than DFT's, so the sum on its levels is rougher than usual.", "BEB on Hartree–Fock's levels": 16.7, "BEB on G₀W₀'s levels": 21.4}, {"member": "Cr(acac)2", "BEB on Hartree–Fock's levels": 30.5, "BEB on G₀W₀'s levels": 36.4}, {"member": "Cr(acac)3", "BEB on Hartree–Fock's levels": 44.9, "BEB on G₀W₀'s levels": 53.0}], "agreement": {"BEB on G₀W₀'s levels against BEB on Hartree–Fock's levels": {"on_each_member's_sign": {"agree": 3, "disagree": 0}, "on_each_pair's_order": {"agree": 3, "disagree": 0}, "mean_difference": 6.23, "mean_absolute_difference_as_percent_of_the_mean_size": 20.3, "mean_absolute_difference_in_changes_between_members_as_percent_of_their_mean_size": 12.1}}}, {"quantity": "the mean static electronic polarisability, in Å³", "methods_and_checks": ["ωB97M-V without its VV10 term, in PySCF, with all electrons in x2c-TZVPPall and diffuse functions. The polarisability is the electronic part alone, from the dipole in small static fields. The check that follows covers only the members that are marked as within it. On 16 measured polarisabilities (of hydrides, halides, three metallocenes and OsO4), ωB97M-V is off by a mean of 0.31 Å³ (3.6%), which passes the limit of 6% that was set beforehand, as do its trends."], "members": [{"member": "Cr(acac)", "note": "It has no value, since the dipole didn't change linearly with the field."}, {"member": "Cr(acac)2", "ωB97M-V": 25.6}, {"member": "Cr(acac)3", "ωB97M-V": 36.3}]}]}